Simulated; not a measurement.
{"material": "amorphous SiO₂/largely crystalline HfO₂ with an oxide layer of 50% Dy and 50% Lu", "family": "dipole layers between amorphous silica and largely crystalline hafnia", "design": {"dopant": "Lu", "codopant": "Dy", "share": 50}, "added_cations_1e14_per_cm2": {"Dy": 3.63, "Lu": 3.63}, "method": "Learned potentials made this structure. NEP89 quenched the two films, and PET-MAD relaxed them, and then, with every mass set to 25 u, melted the middle of the stack at 5000 K, held it at 3200 K for 4.5 ps, cooled it to 1400 K in 9 ps and then to 100 K, and relaxed it. r²SCAN in our DFT code at 500 eV (PAW, Γ point, dipole correction) then relaxed it for up to 12 steps, towards 0.12 eV/Å. Atoms tagged 0 stayed where the potentials put them, and those tagged 2 moved as one body. The undoped stacks' and crystalline oxides' values were calculated beforehand in our DFT code, with the same PAW files. A threshold shift is the vacuum step of a blank, which is the same stack with a layer of HfO₂, less this stack's. The learned potential is poor for open 4f shells, so it melted Y in place of Dy, and only the DFT relaxation tells the two apart. There Dy is trivalent, with its 4f electrons held in the core, so their levels are left out of the gap.", "check_against_measurements": "This method missed its check: for six elements, differences between mean shifts were 0.32 V off, where 0.25 was allowed and predicting no change gives 0.44. That supports a large change's direction, and not its size. The other quantities are unchecked. Measured with Dy alone, in other stacks: about −0.25 V from a 1 nm cap, of which an unknown share reached the interface (Van Elshocht et al., Journal of Vacuum Science and Technology B 27, 209, 2009). No measured shift was compared for Lu.", "limits": "There is no silicon channel, gate metal or fixed charge, and the layer was put at the interface by hand. The potentials have no explicit long-range electrostatics. PET-MAD's energies favour large dipoles more than r²SCAN's do, so it probably exaggerates differences between layers. The slab's free faces can set its gap. The melt's height is fixed by an assumed volume for each oxide, which the added thickness mostly repeats.", "note": "This is one small glass. Its step scatters from glass to glass by 0.6 to 1.2 V, depending on the layer, so only the mean of many is a prediction. A state's shares are as our DFT code divides it among the atoms, and another division would give other shares.", "caution": "Some of these results are doubtful; see the notes after them.", "zero_of_the_shifts": "The blank only adds HfO₂ to HfO₂, which should shift nothing, yet its vacuum step lies 0.26 ± 0.05 V from that of the stack with no layer, for an unknown cause. So the zero of these shifts is unsure by about that much, and those from the blank were mostly more negative than the measured ones.", "threshold_shift_of_all_cells_V": {"mean": -0.386, "standard_error": 0.072, "cells": 128, "mean_from_the_stack_with_no_layer": -0.121}, "r2SCAN": {"vacuum_step_hafnia_less_silica_eV": -2.298, "slab_gap_eV": 3.768, "highest_filled_state_shares": {"O": 0.94, "Si": 0.0, "Hf": 0.02, "Lu": 0.03, "Dy": 0.01}, "lowest_empty_state_shares": {"O": 0.39, "Si": 0.0, "Hf": 0.61, "Lu": 0.0, "Dy": 0.0}, "threshold_shift_V": 0.654, "largest_force_left_eV_per_angstrom": 0.12, "dopants": {"Dy": {"effective_coordination_number": 5.31, "oxygen_bond_angstrom": 2.265, "share_of_its_oxygens_on_Si": 0.3, "share_of_its_oxygens_on_Hf": 0.7}, "Lu": {"effective_coordination_number": 5.78, "oxygen_bond_angstrom": 2.262, "share_of_its_oxygens_on_Si": 0.32, "share_of_its_oxygens_on_Hf": 0.76}}, "Si_O_Si_bridges": 42, "oxygens_on_one_Si": 12, "O_O_bonds": 0}, "structure_from_the_learned_potentials": {"cell_angstrom": [10.5, 10.5, 29.0], "elements": "O Si Si O O Si Si O O Si O O Si O O O O O Si O O O O O O O O O Si O O Si O O O Si Si O O O Si O O O Si O O Si O O Si Si Si O Si O O O O Si O O Si Si Si O Si Si O O O O O O Hf O Hf Hf O O O O Hf Hf O Hf O O O O O O Hf Hf O O Hf Hf O O Hf O O Hf Hf O O O O Hf Hf O O Hf O O Hf O O O O O Hf O O Hf O Hf O Hf O O O O Hf O O O Hf O O O O Hf O O O O Lu Dy O O O O Lu Dy Dy O O Lu Dy O Lu O", "tags": "01110100000101101000111101010101000000001111011110100011100101011101100111221122212122111222121122112212222111121121112212121211122222121122112111111111111111111111", "positions_angstrom": [[0.079, 10.281, 7.66], [8.442, 3.477, 11.435], [7.269, 6.327, 12.171], [1.078, 3.676, 9.859], [1.404, 2.57, 7.456], [6.916, 3.748, 8.978], [5.028, 10.358, 7.024], [2.867, 2.865, 5.346], [10.083, 4.404, 7.68], [9.795, 4.608, 6.068], [2.537, 8.238, 8.428], [8.046, 4.913, 12.157], [1.362, 2.436, 5.835], [9.279, 9.609, 11.819], [4.926, 1.24, 11.476], [9.0, 10.304, 5.501], [8.148, 7.371, 11.289], [5.268, 10.115, 8.603], [1.043, 3.939, 8.256], [8.203, 4.44, 5.717], [8.653, 9.183, 9.283], [5.819, 6.232, 11.369], [5.582, 3.062, 16.307], [0.726, 9.094, 10.073], [4.459, 1.349, 6.721], [1.212, 0.149, 12.19], [0.972, 0.906, 5.444], [5.671, 7.767, 9.328], [0.024, 10.211, 6.022], [2.154, 3.075, 12.295], [4.045, 9.175, 6.491], [5.773, 2.572, 11.465], [6.815, 3.069, 7.5], [0.403, 8.743, 5.501], [2.076, 5.134, 7.861], [9.358, 0.05, 8.712], [3.682, 5.298, 8.083], [0.218, 3.483, 5.308], [10.279, 6.094, 5.618], [7.656, 1.917, 5.381], [5.583, 6.231, 9.75], [1.495, 7.684, 12.751], [7.347, 2.387, 11.905], [5.172, 3.714, 12.453], [0.621, 7.326, 6.241], [4.126, 5.528, 9.607], [8.32, 3.604, 9.802], [5.365, 9.23, 9.997], [6.696, 9.585, 10.898], [2.228, 7.192, 6.031], [0.132, 10.218, 11.102], [4.264, 2.882, 6.192], [7.805, 0.562, 6.246], [8.265, 0.832, 7.791], [5.396, 1.648, 15.464], [5.78, 3.105, 9.917], [6.65, 5.364, 8.902], [6.435, 10.212, 6.242], [4.238, 3.925, 7.449], [1.609, 6.412, 11.789], [4.31, 6.599, 7.33], [1.401, 6.676, 10.198], [3.308, 7.849, 7.04], [0.866, 3.668, 11.491], [1.137, 7.861, 9.126], [10.002, 0.805, 10.004], [7.058, 3.302, 5.929], [8.17, 8.93, 10.828], [0.611, 5.175, 12.076], [5.545, 3.432, 5.312], [0.199, 7.421, 7.826], [9.927, 2.983, 11.827], [9.045, 7.233, 19.94], [6.116, 5.506, 17.839], [4.123, 3.771, 22.166], [0.241, 3.774, 23.641], [1.978, 9.013, 19.459], [3.547, 4.129, 13.441], [5.538, 5.526, 21.684], [3.008, 5.521, 21.878], [2.682, 0.27, 23.689], [3.82, 0.253, 20.14], [6.786, 2.02, 23.267], [10.195, 3.682, 18.281], [8.26, 5.521, 21.879], [6.787, 9.02, 23.267], [3.418, 2.405, 18.019], [0.63, 8.466, 18.204], [8.184, 7.263, 16.073], [7.932, 7.269, 23.691], [5.492, 3.774, 23.639], [5.535, 2.024, 21.681], [3.851, 9.304, 16.031], [1.538, 9.018, 23.268], [4.466, 0.694, 16.435], [9.009, 3.693, 20.046], [1.537, 5.52, 23.269], [4.124, 7.271, 22.168], [6.64, 0.171, 19.202], [6.485, 3.378, 19.349], [1.537, 2.02, 23.267], [0.241, 0.274, 23.64], [1.365, 0.445, 19.15], [9.374, 3.771, 22.167], [9.373, 7.272, 22.167], [0.24, 7.275, 23.643], [0.286, 2.025, 21.683], [8.909, 2.018, 18.037], [5.678, 8.457, 16.138], [2.222, 5.791, 16.189], [2.41, 5.346, 19.528], [3.01, 9.02, 21.879], [8.657, 9.243, 17.704], [5.176, 9.412, 19.374], [7.932, 0.27, 23.689], [3.463, 5.277, 17.797], [5.016, 3.838, 18.084], [3.816, 3.885, 20.039], [2.682, 7.268, 23.691], [3.009, 2.023, 21.878], [4.249, 5.792, 14.603], [8.259, 9.022, 21.879], [9.764, 7.044, 17.259], [2.683, 3.77, 23.692], [2.328, 4.048, 15.184], [9.373, 0.272, 22.166], [0.707, 2.429, 17.048], [2.514, 1.987, 19.686], [4.156, 2.038, 14.349], [4.122, 0.272, 22.166], [5.49, 0.275, 23.64], [0.288, 5.525, 21.684], [8.259, 2.022, 21.877], [5.49, 7.274, 23.642], [8.186, 9.005, 19.573], [0.287, 9.024, 21.683], [3.584, 9.067, 18.177], [0.982, 5.554, 17.961], [6.788, 5.52, 23.268], [5.538, 9.024, 21.684], [2.911, 7.252, 20.053], [1.251, 3.584, 19.632], [7.933, 3.77, 23.691], [7.828, 1.92, 19.653], [8.947, 5.26, 17.866], [1.906, 10.429, 15.915], [3.786, 9.244, 13.972], [6.693, 0.78, 15.134], [2.576, 2.006, 16.081], [0.993, 8.724, 14.58], [3.098, 5.801, 12.201], [9.766, 9.74, 15.407], [0.4, 6.7, 15.682], [2.688, 7.681, 15.85], [7.689, 9.428, 15.735], [6.217, 6.362, 15.803], [3.386, 0.3, 12.446], [6.656, 6.912, 13.558], [6.463, 7.913, 19.439], [4.401, 7.387, 12.925], [10.444, 0.27, 17.278], [4.196, 9.046, 11.137], [7.52, 5.496, 19.498], [9.086, 0.257, 20.123]]}, "structure_after_r2SCAN": {"cell_angstrom": [10.5, 10.5, 29.0], "elements": "O Si Si O O Si Si O O Si O O Si O O O O O Si O O O O O O O O O Si O O Si O O O Si Si O O O Si O O O Si O O Si O O Si Si Si O Si O O O O Si O O Si Si Si O Si Si O O O O O O Hf O Hf Hf O O O O Hf Hf O Hf O O O O O O Hf Hf O O Hf Hf O O Hf O O Hf Hf O O O O Hf Hf O O Hf O O Hf O O O O O Hf O O Hf O Hf O Hf O O O O Hf O O O Hf O O O O Hf O O O O Lu Dy O O O O Lu Dy Dy O O Lu Dy O Lu O", "tags": "01110100000101101000111101010101000000001111011110100011100101011101100111221122212122111222121122112212222111121121112212121211122222121122112111111111111111111111", "positions_angstrom": [[0.079, 10.281, 7.66], [8.36, 3.463, 11.452], [7.204, 6.338, 12.12], [1.009, 3.614, 9.835], [1.404, 2.57, 7.456], [6.925, 3.764, 8.959], [5.028, 10.358, 7.024], [2.867, 2.865, 5.346], [10.083, 4.404, 7.68], [9.795, 4.608, 6.068], [2.537, 8.238, 8.428], [7.934, 4.885, 12.215], [1.362, 2.436, 5.835], [9.231, 9.442, 11.791], [4.926, 1.116, 11.251], [9.0, 10.304, 5.501], [8.12, 7.255, 11.136], [5.268, 10.115, 8.603], [1.043, 3.939, 8.256], [8.203, 4.44, 5.717], [8.647, 9.164, 9.236], [5.766, 6.18, 11.327], [5.251, 2.876, 15.935], [0.735, 9.037, 10.081], [4.459, 1.349, 6.721], [1.073, -0.065, 12.295], [0.972, 0.906, 5.444], [5.707, 7.761, 9.287], [0.024, 10.211, 6.022], [2.046, 2.855, 12.157], [4.045, 9.175, 6.491], [5.751, 2.458, 11.354], [6.815, 3.069, 7.5], [0.403, 8.743, 5.501], [2.076, 5.134, 7.861], [9.358, 0.05, 8.712], [3.682, 5.298, 8.083], [0.218, 3.483, 5.308], [10.279, 6.094, 5.618], [7.656, 1.917, 5.381], [5.596, 6.228, 9.699], [1.701, 7.522, 12.528], [7.311, 2.303, 11.838], [5.143, 3.548, 12.382], [0.621, 7.326, 6.241], [4.135, 5.534, 9.587], [8.304, 3.642, 9.823], [5.354, 9.213, 9.964], [6.681, 9.513, 10.895], [2.228, 7.192, 6.031], [0.065, 10.108, 11.104], [4.264, 2.882, 6.192], [7.805, 0.562, 6.246], [8.265, 0.832, 7.791], [5.076, 1.432, 15.15], [5.77, 3.115, 9.862], [6.66, 5.372, 8.849], [6.435, 10.212, 6.242], [4.238, 3.925, 7.449], [1.595, 6.222, 11.606], [4.31, 6.599, 7.33], [1.292, 6.555, 10.063], [3.308, 7.849, 7.04], [0.765, 3.547, 11.445], [1.132, 7.834, 9.095], [9.987, 0.747, 10.048], [7.058, 3.302, 5.929], [8.129, 8.83, 10.743], [0.556, 5.069, 12.03], [5.545, 3.432, 5.312], [0.199, 7.421, 7.826], [9.828, 2.92, 11.85], [8.618, 7.036, 19.468], [5.682, 5.315, 17.495], [3.564, 3.566, 21.694], [-0.318, 3.568, 23.168], [1.567, 8.871, 19.039], [3.464, 3.994, 13.224], [4.98, 5.32, 21.211], [2.45, 5.315, 21.406], [2.124, 0.064, 23.216], [3.32, 0.036, 19.667], [6.228, 1.814, 22.794], [9.756, 3.463, 17.807], [7.701, 5.316, 21.406], [6.229, 8.814, 22.794], [2.954, 2.271, 17.554], [0.222, 8.31, 17.785], [7.87, 7.03, 15.733], [7.373, 7.064, 23.218], [4.933, 3.568, 23.166], [4.977, 1.818, 21.209], [3.565, 9.133, 15.723], [0.979, 8.813, 22.796], [4.125, 0.534, 16.144], [8.543, 3.484, 19.578], [0.979, 5.314, 22.797], [3.566, 7.066, 21.695], [6.197, -0.055, 18.836], [6.021, 3.135, 18.913], [0.979, 1.815, 22.794], [-0.317, 0.068, 23.168], [0.903, 0.279, 18.674], [8.816, 3.565, 21.694], [8.815, 7.067, 21.694], [-0.318, 7.07, 23.17], [-0.272, 1.819, 21.211], [8.49, 1.812, 17.57], [5.356, 8.265, 15.914], [1.859, 5.688, 15.799], [1.961, 5.164, 19.084], [2.451, 8.814, 21.406], [8.218, 9.108, 17.198], [4.765, 9.152, 18.98], [7.374, 0.064, 23.217], [3.065, 5.151, 17.414], [4.573, 3.655, 17.676], [3.342, 3.678, 19.592], [2.124, 7.062, 23.219], [2.45, 1.817, 21.405], [4.13, 5.675, 14.277], [7.7, 8.816, 21.406], [9.452, 6.845, 16.848], [2.125, 3.564, 23.22], [2.129, 3.943, 14.866], [8.814, 0.066, 21.693], [0.277, 2.266, 16.534], [2.063, 1.798, 19.206], [3.862, 1.811, 14.011], [3.564, 0.066, 21.693], [4.932, 0.07, 23.167], [-0.27, 5.32, 21.212], [7.701, 1.816, 21.404], [4.932, 7.069, 23.17], [7.777, 8.819, 19.046], [-0.271, 8.819, 21.21], [3.159, 8.839, 17.786], [0.575, 5.412, 17.531], [6.229, 5.314, 22.796], [4.979, 8.818, 21.211], [2.489, 7.067, 19.63], [0.794, 3.391, 19.164], [7.375, 3.564, 23.219], [7.385, 1.706, 19.165], [8.551, 5.043, 17.406], [1.555, 10.25, 15.55], [3.664, 9.226, 13.709], [6.342, 0.547, 14.762], [2.175, 1.834, 15.638], [0.735, 8.716, 14.139], [3.049, 5.537, 11.901], [9.418, 9.544, 14.942], [0.082, 6.589, 15.257], [2.41, 7.532, 15.38], [7.346, 9.109, 15.09], [5.91, 6.184, 15.537], [3.298, 0.311, 12.264], [6.611, 7.134, 13.415], [6.068, 7.688, 19.009], [4.12, 7.352, 12.682], [10.001, 0.091, 16.8], [4.133, 8.987, 11.019], [7.134, 5.302, 19.044], [8.642, 0.06, 19.652]]}, "notes_on_the_results": {"known_limit": "Where our DFT code holds a lanthanide's 4f shell in the core, it uses pslibrary's PAW files with an added f projector. That projector was set by agreement with VASP, so a repeat in VASP isn't wholly independent. "}, "run_times": ["melt and quench of 2 cells with the learned potential PET-MAD, 64 runs (164 atoms): 3,044 to 5,144 s each on 4 vCPUs (AMD EPYC).", "r²SCAN relaxation in our DFT code, 128 runs (164 atoms): 127 to 1,263 s each on 16 vCPUs (AMD EPYC, Intel Xeon).", "HSE06 single point in our DFT code, 4 runs (164 atoms): 567 to 900 s each on 16 vCPUs (AMD EPYC)."]}